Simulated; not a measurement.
{"formula": "C12H12BrP", "space_group": "C2/m", "property": "effective masses", "method": {"name": "r²SCAN+rVV10 without spin–orbit coupling or phonons, as the bare bands' conductivity masses, averaged over each edge's carriers at 300 K", "program": "The DFT code and BoltzTraP2 26.3.1", "known_error": "We have no test on crystals of molecules, whose masses depend strongly on the functional, and whose real carriers often hop as small polarons."}, "notes": ["A carrier's mass is the harmonic mean over directions.", "The distance to the next band is the least at one k-point, among the states within 0.1 eV of the edge.", "Values are capped at 50 mₑ. A heavier mass is only rough, and the interpolation's noise can make it far too light.", "Coordinates of k are in the reciprocal axes of the conventional cell.", "The remaining notes are on the crystal's structure and ground state.", "In a crystal of molecules, the gap in r²SCAN+rVV10 was typically 35 to 45% narrower than by G₀W₀ in our tests."], "caution": "Some of these results are doubtful; see the notes after them.", "values": {"electron_mass_mₑ": 2.1, "electron_masses_by_direction_mₑ": {"along b": 1.2, "at 5° from the normal to the bc plane": 1.9, "at 5° from c": 12}, "electron_density_of_states_mass_mₑ": 3.0, "effective_density_of_conduction_states_at_300_K_per_cm3": 1.3e+20, "conduction_bottom_at": "Γ", "distance_to_the_next_conduction_band_eV": 0.01, "hole_mass_mₑ": 2.5, "hole_masses_by_direction_mₑ": {"along b": 0.85, "at 11° from the normal to the bc plane": "over 50", "at 11° from c": "over 50"}, "hole_density_of_states_mass_mₑ": 6.9, "effective_density_of_valence_states_at_300_K_per_cm3": 4.5e+20, "valence_top_at": "Γ", "distance_to_the_next_valence_band_eV": 0.01}, "structure": {"cell": {"a": 16.668, "b": 7.392, "c": 9.522, "beta": 105.47}, "sites": [["C", "4i", 0.0755, 0, 0.2674], ["C", "4i", 0.0766, 0, 0.6666], ["C", "4i", 0.2591, 0, 0.7875], ["C", "4i", 0.3913, 0, 0.036], ["C", "8j", 0.038, 0.1637, 0.2851], ["C", "8j", 0.0382, 0.1644, 0.6816], ["C", "8j", 0.1421, 0.3367, 0.0256], ["C", "8j", 0.2085, 0.3357, 0.15], ["H", "4i", 0.136, 0, 0.245], ["H", "4i", 0.4437, 0, 0.1322], ["H", "8j", 0.0693, 0.2903, 0.2771], ["H", "8j", 0.0673, 0.2909, 0.6639], ["H", "8j", 0.1159, 0.21, 0.9768], ["H", "8j", 0.1797, 0.1615, 0.5494], ["H", "8j", 0.2348, 0.2093, 0.2], ["P", "4i", 0.1752, 0, 0.6251], ["Br", "4i", 0.3228, 0, 0.4513]], "relaxed_in": "r²SCAN+rVV10", "starting_structure": "a measured one from the Crystallography Open Database"}, "ground_state": {"method": "r²SCAN+rVV10", "program": "dft", "energy_above_hull_meV_per_atom": 174, "magnetic_order": "none"}, "notes_on_the_results": {"notes": ["Holes, whose edge lies at Γ: 0.85 mₑ along b, 91 at 11° from the normal to the bc plane and 230 at 11° from c, with a harmonic mean of 2.52. Their density-of-states mass, with all bands and valleys, is 6.86 mₑ. At the edge's own wavevector, the next band lies 0.04 eV lower. Among the states within 0.1 eV of the edge, that vertical distance falls to about 0.01 eV.", "With spin–orbit coupling the valence top is at the zone-boundary point k = (1, 0, −0.5), so the holes' masses may differ from these."]}, "run_times": {"this_property": ["r²SCAN+rVV10 single point with band energies, 6 runs (52 atoms, 3×3×3 k-mesh): from 7 s (bands at 1 k-point) to 38 s (bands at 320 k-points) on 16 vCPUs, summing to 2.4 min.", "BoltzTraP2, band interpolation and Boltzmann transport (52 atoms, 9 bands, 409 irreducible k-points): 4 s on 4 vCPUs (AMD EPYC).", "Together these used 38 vCPU-minutes."]}}